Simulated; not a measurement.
{"property": "core-level binding energies and their shifts (XPS)", "surface": "bare Pt(111)", "species": "What this step leaves on the surface.", "step": "Dissociative adsorption, on bare Pt(111): MoOCl₄ dissociates at its bond to Cl", "equation": "MoOCl₄ → MoOCl₃* + Cl*", "notation": "A star marks what is bound to the surface.", "molecules": ["MoOCl₄, tetrachlorooxomolybdenum"], "structure_from": "r²SCAN+rVV10 in our DFT code relaxed it, after a search with a learned potential. In that functional the step's energy is -2.96 eV, where a negative one is downhill. That doesn't show that the step occurs, and the product may have lower forms.", "series": ["Core levels after a step on several surfaces: MoOCl₄ dissociates at its bond to Cl, changing the surface", "Core levels after a step on bare Pt(111): a precursor of Mo dissociates at its bond to Cl, changing the rest of the precursor"], "slab": "The slab was cut from the bulk crystal, with 4 atomic layers. The lowest 2 are held at the bulk's places. Here its cell has 64 Pt, Mo, O and 4 Cl in all, on 1.07 nm², which makes 0.94 of the added species per nm².", "definition": "A binding energy is the energy that takes one electron out of that atom's core shell, with the other electrons relaxed and the nuclei held, as in the main line of an X-ray photoelectron spectrum (XPS). It counts from the Fermi level. For a shift from a gas, the clean face's work function is added. A shift is this line less the other, so that a positive one is a higher binding energy. Its initial-state part is the change in the depth of the shell's Kohn–Sham level without a hole, and its final-state part is the rest, which is negative where the hole is better screened. Satellites, multiplets and vibrations are left out.", "method": "Plane-wave PAW DFT in VASP 6.6.1, in r²SCAN, RPBE and PBEsol, all on that one structure, with a cutoff of 450 eV, real-space projectors, Gaussian smearing of 0.15 eV, a Γ-centred 3×3 mesh, and the Coulomb kernel cut off across the vacuum. The PAW files are Pt, Mo_sv, O and Cl_GW. Each energy is the difference of two self-consistent total energies, with and without the hole (ΔSCF). The hole is spherical and has no spin, and the rest of the core is frozen. The runs are spin-polarised, with a free moment. The electron goes to the Fermi level. Our own classical correction, for a charge and its mirror image with the calculated dipole, takes out the repulsion of the hole's periodic images. Where a run lost the species' moment, it was started again with a moment held at first and then freed, and the lower state is used, unless that start failed or strongly magnetised the slab. Charges are Bader's, from critic2, and count the hole's own. They're only a rough guide to a shift, since a hole makes its atom's basin swell, and the border between two atoms of one element moves easily. So a species' gain of Bader electrons overstates what the hole draws from the slab, most of all where its atom is bonded to the surface. A bond here is a distance within about 0.4 Å of the sum of two covalent radii.", "scale": "The calculation gives only differences, so each functional is made to match one measured line of each element, which no shift depends on: Mo 3d5/2 at 227.9 eV from the Fermi level in molybdenum (as given by the X-Ray Data Booklet); Cl 2p3/2 at 207.39 eV in HCl gas (as given by Beach, 1985); O 1s at 539.9 eV in H2O gas (as given by Ozaki et al., 2016); Pt 4f7/2 at 71.07 eV from the Fermi level in platinum (as given by NIST Technical Note 1289).", "known_errors": "Our lab check was on faces of metals, clean and with atoms or small molecules. r²SCAN missed 19 measured shifts of the substrate's own top atoms by 0.07 eV on average, or 20% of their mean size (RPBE by 0.06 eV and PBEsol by 0.06 eV), and by 0.1 at most, and had the right sign in 15 of the 15 of 0.2 eV or more. It missed 34 binding energies by 0.20 eV on average, or 0.05% (RPBE by 0.26 eV and PBEsol by 0.27 eV), and by 0.7 at most. In a change of those from one species or surface to another it missed by 0.29 eV, or 23% of the changes' mean size. That met our own marks. It had no case like this one, with such a species on this sort of substrate, so these values' errors may be larger. A transition metal's own line in a compound is less sure: r²SCAN missed 6 measured shifts of Ti, Cr, Fe and Co between gases by 0.45 eV on average, or 18% (HSE06 by 0.30 eV). The scale of Mo is set in a metallic crystal, and carries over to other materials less well. On such scales r²SCAN's binding energies of gases were off from measurements by -0.1 to +0.1 eV for Sn, -1.2 to -0.3 eV for Ti, -1.1 to -0.3 eV for Cr, +0.3 to +0.4 eV for Fe and +0.2 to +0.9 eV for Co (at most 0.3%), and no other element was tested. A distance between such a line and another element's has that error too, and shifts between like compounds should be surer. On the molecules by which we chose the PAW files, r²SCAN's shifts differed on average from those of all-electron PySCF, whose whole core relaxes, by 0.17 eV for Mo (3%; 4 molecules; 0.04 eV in the final-state part alone), 0.09 eV for Cl (3%; 7 molecules; 0.03 eV in the final-state part alone), 0.03 eV for O (2%; 8 molecules; 0.05 eV in the final-state part alone) and 0.03 eV for Pt (2%; 3 molecules; 0.05 eV in the final-state part alone). In tests on Al, Cu or Ru, a line moved by 0.02 eV on average and 0.07 at most with the holes twice as far apart, at the same coverage (6 holes, in PBEsol); by 0.01 eV on average and 0.02 at most with a finer k-mesh (6 holes, in PBEsol); by 0.04 eV on average and 0.14 at most with a cutoff of 600 eV and exact projectors (6 holes, in r²SCAN). At the top of a tall species the holes' distance moved one by 0.11 eV. No thicker slab of a metal was tested. No shift of a surface species from a free molecule was checked against measurements, and such a one also has the error of the face's vacuum level. The lines are for this coverage, and include the field of the species in the other cells. In three PBEsol tests outside metals, a quarter of the coverage moved a line by 0.14 to 0.37 eV, or 14 to 27% of the species' change to the vacuum level. A line also depends on its structure: bonds 0.02 Å shorter moved one molecule's Hf 4f by 0.22 eV.", "doubts_on_the_structure": ["The program warned of the electronic state or energy of the path's end (unconfirmed state)."], "substrate": {"about": "Its own lines are of a hole in a supercell of 64 atoms of the bulk crystal, at the slab's calculated lattice. The scales' crystals have lattices of their own, so even a pure metal's line can differ a little from the one that sets its scale.", "binding_energy_eV": {"Pt 4f7/2": {"r²SCAN": 71.06, "RPBE": 71.06, "PBEsol": 71.06}}, "clean_face's_work_function_eV": {"r²SCAN": 5.79, "RPBE": 5.53, "PBEsol": 5.84}, "work_function_with_the_species_in_r²SCAN_eV": 5.95}, "lines": [{"line": "Mo 3d5/2", "atom": "Mo1", "which_is": "Mo in Cl3MoO, bonded to O and 3 Cl, and to Pt of the surface", "atoms_like_it_with_itself": 1, "bond_lengths_ang": {"O": [1.66], "Cl": [2.29, 2.44, 2.45], "surface Pt": [2.51]}, "height_over_the_clean_face's_outermost_heavy_atom_ang": 2.6, "doubt": "The atom has a moment, so its measured line is split by the hole's spin, and this is only about the mean of those parts.", "binding_energy_eV": {"r²SCAN": 229.37, "RPBE": 229.2, "PBEsol": 229.18}, "shifts": [{"from": "free MoOCl4's Mo bonded to O and 4 Cl", "eV": {"r²SCAN": -4.92, "RPBE": -4.82, "PBEsol": -4.51}, "initial-state_part_in_r²SCAN_eV": -1.88, "final-state_part_in_r²SCAN_eV": -3.04}], "in_r²SCAN": {"bader_charge_without_and_with_the_hole_e": [2.01, 1.59], "species'_gain_of_bader_electrons_with_the_hole": 1.11, "moment_without_and_with_the_hole_muB": [0.73, 0.0], "correction_for_the_hole's_images_already_included_eV": 0.0}}, {"line": "Cl 2p3/2", "atom": "Cl2", "which_is": "Cl, bonded to 3 Pt of the surface", "atoms_like_it_with_itself": 1, "bond_lengths_ang": {"surface Pt": [2.46, 2.47, 2.47]}, "height_over_the_clean_face's_outermost_heavy_atom_ang": 1.8, "binding_energy_eV": {"r²SCAN": 198.35, "RPBE": 198.45, "PBEsol": 198.52}, "shifts": [{"from": "free MoOCl4's Cl bonded to Mo", "eV": {"r²SCAN": -1.66, "RPBE": -1.7, "PBEsol": -1.46}, "initial-state_part_in_r²SCAN_eV": 1.28, "final-state_part_in_r²SCAN_eV": -2.94}], "in_r²SCAN": {"bader_charge_without_and_with_the_hole_e": [-0.29, 0.04], "species'_gain_of_bader_electrons_with_the_hole": 0.72, "correction_for_the_hole's_images_already_included_eV": 0.0}}, {"line": "O 1s", "atom": "O3", "which_is": "O in Cl3MoO, bonded to Mo", "atoms_like_it_with_itself": 1, "bond_lengths_ang": {"Mo": [1.66]}, "height_over_the_clean_face's_outermost_heavy_atom_ang": 3.1, "binding_energy_eV": {"r²SCAN": 530.14, "RPBE": 530.18, "PBEsol": 530.33}, "shifts": [{"from": "free MoOCl4's O bonded to Mo", "eV": {"r²SCAN": -3.19, "RPBE": -3.21, "PBEsol": -2.94}, "initial-state_part_in_r²SCAN_eV": -0.83, "final-state_part_in_r²SCAN_eV": -2.36}], "in_r²SCAN": {"bader_charge_without_and_with_the_hole_e": [-0.72, -0.54], "species'_gain_of_bader_electrons_with_the_hole": 0.86, "correction_for_the_hole's_images_already_included_eV": -0.01}}, {"line": "Cl 2p3/2", "atom": "Cl4", "which_is": "Cl in Cl3MoO, bonded to Mo, and to Pt of the surface", "atoms_like_it_with_itself": 2, "bond_lengths_ang": {"Mo": [2.44], "surface Pt": [2.41]}, "height_over_the_clean_face's_outermost_heavy_atom_ang": 2.5, "binding_energy_eV": {"r²SCAN": 198.06, "RPBE": 198.16, "PBEsol": 198.21}, "shifts": [{"from": "free MoOCl4's Cl bonded to Mo", "eV": {"r²SCAN": -1.95, "RPBE": -1.99, "PBEsol": -1.76}, "initial-state_part_in_r²SCAN_eV": 0.51, "final-state_part_in_r²SCAN_eV": -2.46}], "in_r²SCAN": {"bader_charge_without_and_with_the_hole_e": [-0.42, 0.03], "species'_gain_of_bader_electrons_with_the_hole": 0.66, "correction_for_the_hole's_images_already_included_eV": -0.01}}, {"line": "Cl 2p3/2", "atom": "Cl5", "which_is": "Cl in Cl3MoO, bonded to Mo", "atoms_like_it_with_itself": 1, "bond_lengths_ang": {"Mo": [2.29]}, "height_over_the_clean_face's_outermost_heavy_atom_ang": 4.2, "doubt": "The hole draws much of an electron from the slab, although it lies over 4 Å above the surface. That state may be weak in a spectrum, whose main line would then lie higher.", "binding_energy_eV": {"r²SCAN": 197.65, "RPBE": 197.7, "PBEsol": 197.73}, "shifts": [{"from": "free MoOCl4's Cl bonded to Mo", "eV": {"r²SCAN": -2.36, "RPBE": -2.45, "PBEsol": -2.24}, "initial-state_part_in_r²SCAN_eV": -0.53, "final-state_part_in_r²SCAN_eV": -1.83}], "in_r²SCAN": {"bader_charge_without_and_with_the_hole_e": [-0.5, 0.05], "species'_gain_of_bader_electrons_with_the_hole": 0.8, "correction_for_the_hole's_images_already_included_eV": -0.09}}, {"line": "Pt 4f7/2", "atom": "Pt6", "which_is": "surface Pt bonded to 9 Pt, and to Cl of the species", "atoms_like_it_with_itself": 5, "bond_lengths_ang": {"Pt": "2.69 to 2.98", "species Cl": [2.47]}, "height_over_the_clean_face's_outermost_heavy_atom_ang": 0.0, "binding_energy_eV": {"r²SCAN": 70.97, "RPBE": 70.94, "PBEsol": 70.95}, "shifts": [{"from": "the substrate's own line", "eV": {"r²SCAN": -0.09, "RPBE": -0.12, "PBEsol": -0.12}, "initial-state_part_in_r²SCAN_eV": -0.19, "final-state_part_in_r²SCAN_eV": 0.1}], "in_r²SCAN": {"bader_charge_without_and_with_the_hole_e": [0.06, 0.1], "range_of_the_like_atoms'_initial-state_shifts_from_this_one_eV": [-0.05, 0.28], "correction_for_the_hole's_images_already_included_eV": 0.0}}, {"line": "Pt 4f7/2", "atom": "Pt7", "which_is": "surface Pt bonded to 9 Pt, and to Mo of the species", "atoms_like_it_with_itself": 1, "bond_lengths_ang": {"Pt": "2.72 to 2.85", "species Mo": [2.51]}, "height_over_the_clean_face's_outermost_heavy_atom_ang": 0.1, "binding_energy_eV": {"r²SCAN": 71.46, "RPBE": 71.41, "PBEsol": 71.4}, "shifts": [{"from": "the substrate's own line", "eV": {"r²SCAN": 0.4, "RPBE": 0.35, "PBEsol": 0.34}, "initial-state_part_in_r²SCAN_eV": 0.01, "final-state_part_in_r²SCAN_eV": 0.39}], "in_r²SCAN": {"bader_charge_without_and_with_the_hole_e": [-0.26, -0.18], "correction_for_the_hole's_images_already_included_eV": 0.0}}], "agreement_of_the_functionals": {"shifts_whose_sign_they_agree_on": 6, "shifts_whose_sign_they_disagree_on": 0, "other_shifts_within_0.1_eV_of_zero_in_one_or_more": 1, "their_mean_span": "0.21 eV, or 10% of the shifts' mean size"}, "clean_face's_top_atoms'_binding_energies_in_r²SCAN_eV": ["Pt bonded to 9 Pt, 0.0 Å deep: 70.72", "Pt bonded to 12 Pt, 2.3 Å deep: 71.01"], "structure": {"about": "In Å, with z along the outward normal. The atoms with lines are numbered, and the rest of the species and the slab's nearest atoms follow.", "cell_ang": [[11.102, 0.0, 0.0], [-5.551, 9.615, 0.0], [0.0, 0.0, 21.0]], "atoms": ["Mo1 0.00 0.00 0.00", "Cl2 -1.40 4.31 -0.83", "O3 0.01 -1.57 0.54", "Cl4 2.41 0.34 -0.14", "Cl5 -0.01 1.64 1.60", "Pt6 0.10 5.17 -2.60", "Pt7 0.01 0.26 -2.50", "Cl -2.42 0.31 -0.13", "Pt -2.81 0.27 -2.50", "Pt 2.78 0.31 -2.52", "Pt -2.88 5.16 -2.60", "Pt -1.38 2.62 -2.63", "Pt 1.37 5.89 -4.85", "Pt 1.40 7.53 -2.59", "Pt 2.81 5.11 -2.59", "Pt 1.35 -2.11 -2.60", "Pt -1.39 -2.14 -2.59", "Pt 1.42 2.72 -2.64", "Pt -1.38 7.53 -2.64", "Pt -1.39 5.90 -4.88", "Pt 0.00 3.50 -4.89", "Pt -0.01 -1.30 -4.88", "Pt -1.38 1.12 -4.83", "Pt 1.38 1.08 -4.86"]}, "run_times": ["the ground state of a slab in VASP, in PBEsol and then RPBE and then r²SCAN (70 atoms): 4,726 s on 16 vCPUs (AMD EPYC).", "the ground state of a slab in VASP, in r²SCAN and then RPBE and then PBEsol (70 atoms): 4,660 s on 16 vCPUs (Intel Xeon).", "a core hole of a slab in VASP, in PBEsol and then RPBE and then r²SCAN, 7 runs (70 atoms): 4,128 to 10,082 s each on 16 vCPUs (AMD EPYC).", "a core hole of a slab in VASP, in r²SCAN and then RPBE and then PBEsol, 5 runs (70 atoms): 4,145 to 8,398 s each on 16 vCPUs (AMD EPYC, Intel Xeon)."]}